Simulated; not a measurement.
{"material": "amorphous Ti₈₃Nb₁₇ oxide", "family": "optical oxide films and glasses", "design": {"base": "Ti", "second": "Nb", "second_percent": 17, "third": null, "third_percent": 0, "fourth": null, "fourth_percent": 0}, "nominal_atomic_percent": {"Nb": 5.51, "O": 67.59, "Ti": 26.9}, "method": "One cell of this glass, which learned potentials quenched from the melt and DFT then relaxed. One cell's values scatter about the glass's. Springs kept the hot anions from pairing. So fast a quench leaves more disorder than a real glass has, and the composition may really crystallise or unmix. VASP then calculated the cells in r²SCAN+rVV10 at one k-point, without spin. A cell counts as relaxed if no force is over 0.15 eV/Å. A learned potential proposes how the ions follow a strain or a field, and directions in which it slides are pinned. That can leave one cell's modulus a fifth too high. The moduli are Voigt's averages, an upper bound. Neighbours are counted within 1.32 times the cation's usual distance to its three nearest anions, and their means are over the cations. The mean bond length averages each kind of bond's median. The formation energy is from the elements' crystals and molecules, whose runs had their own cutoff and k-meshes, with no correction. The electrons' responses are plain r²SCAN's. The spectrum is of independent electrons on a finer mesh, with the empty bands raised by HSE06's shift. Tauc's line is fitted where α is 30,000 to 200,000 per cm, and no gap is given where it ends well below the cells' lowest transitions. The index is at 633 nm, from ε∞ in a finite field, with that spectrum's dispersion.", "check_against_measurements": {"summary": "Against measurements on dense films and bulk glasses of oxides and oxynitrides, this method's mean error, and its root-mean-square error in a change, were: density 1% low and 5% (45 cases); Young's modulus 18% low and 21% (29 cases); index 1% high and 3% (34 cases); dielectric constant κ 3% low and 37% (76 cases); Tauc gap 13% low and 23% (31 cases, and 1 with no value). Over amorphous materials of all sorts, they were 1% high and 2% for 50 bond lengths, and 1% high and 13% for 53 coordination numbers. No formation energy or thermal conductivity was compared.", "properties": {"density": {"bar": "met", "least_change_taken_as_resolved": "12%"}, "Young's modulus": {"bar": "missed, with an error in a change of 21% (23% among films), against a bar of 11% and 64% for predicting no change", "least_change_taken_as_resolved": "26%"}, "refractive index": {"bar": "missed, with an error in a change of 4.1% among films, against a bar of 3.5% and 19% for predicting no change", "least_change_taken_as_resolved": "7%"}, "dielectric constant κ": {"bar": "missed, with an error in a change of 37% (45% among films), against a bar of 15% and 90% for predicting no change", "least_change_taken_as_resolved": "57%"}, "Tauc gap": {"bar": "missed, with an error in a change of 23%, against a bar of 9% and 39% for predicting no change", "least_change_taken_as_resolved": "26%"}, "mean bond length": {"bar": "missed, with an error in a change of 2.7% among films, against a bar of 2% and 22% for predicting no change", "least_change_taken_as_resolved": "4%"}, "mean coordination number": {"bar": "missed, with an error in a change of 13% (15% among films), against a bar of 10% and 69% for predicting no change", "least_change_taken_as_resolved": "17%"}}}, "atoms_in_the_cell": {"Nb": 4, "O": 66, "Ti": 28}, "density_g_per_cm3": 4.079, "youngs_modulus_gpa": 125.346, "mean_coordination": 5.719, "mean_bond_length_angstrom": 1.95, "formation_energy_ev_per_atom": -3.234, "static_dielectric_constant": 33.644, "refractive_index": 2.427, "tauc_gap_ev": 3.98, "bulk_modulus_gpa": 115.885, "shear_modulus_gpa": 47.49, "electronic_dielectric_constant": 5.525, "hse06_gap_between_levels_at_gamma_ev": 4.035, "failures": [], "structure_from_the_learned_potential": {"cubic_cell_side_angstrom": 10.39, "positions_angstrom": {"Nb": [[3.686, 6.891, 4.944], [6.959, 9.719, 8.978], [8.924, 9.795, 6.257], [8.698, 1.275, 1.255]], "O": [[2.232, 2.438, 0.394], [2.833, 10.028, 0.361], [3.666, 3.601, 8.825], [8.527, 0.172, 8.17], [1.168, 2.979, 3.085], [7.884, 5.015, 2.919], [4.953, 5.573, 3.581], [7.17, 2.351, 1.748], [1.27, 8.021, 1.628], [5.721, 0.438, 8.103], [1.882, 3.336, 6.72], [0.322, 5.335, 1.766], [5.565, 6.358, 8.461], [4.979, 1.818, 10.173], [1.989, 10.23, 2.949], [9.395, 3.418, 1.653], [5.093, 10.263, 5.486], [10.206, 0.89, 6.628], [4.482, 2.463, 2.081], [3.851, 5.325, 5.998], [6.316, 0.657, 3.456], [4.02, 8.497, 3.686], [10.03, 8.384, 6.667], [2.37, 10.041, 6.313], [6.539, 5.137, 6.003], [9.092, 1.918, 9.929], [7.03, 6.224, 0.695], [9.21, 3.547, 7.622], [3.875, 8.639, 8.224], [8.949, 6.153, 5.776], [3.886, 7.338, 0.931], [0.652, 5.69, 7.397], [10.192, 6.731, 9.817], [2.76, 4.559, 1.47], [9.028, 3.573, 4.925], [8.481, 4.583, 10.093], [6.445, 3.106, 4.224], [1.428, 1.68, 4.954], [6.4, 3.495, 8.694], [0.402, 1.295, 1.385], [5.221, 2.664, 6.392], [3.519, 3.393, 4.37], [7.95, 5.804, 8.056], [2.172, 7.468, 5.754], [5.322, 7.588, 5.761], [2.886, 6.161, 8.88], [8.366, 8.521, 10.006], [0.365, 9.679, 9.902], [1.022, 5.313, 4.634], [0.985, 1.544, 8.622], [6.913, 8.367, 2.732], [9.953, 10.01, 4.434], [7.765, 8.98, 4.879], [4.82, 9.926, 1.986], [5.873, 8.462, 10.014], [3.4, 1.226, 7.787], [9.173, 9.752, 1.852], [7.686, 1.096, 5.936], [10.265, 7.547, 4.05], [5.064, 4.807, 0.477], [9.03, 7.297, 1.839], [9.119, 1.574, 3.207], [7.278, 8.525, 7.42], [0.859, 4.249, 9.475], [7.144, 0.284, 0.364], [2.731, 6.493, 3.182]], "Ti": [[8.319, 4.572, 6.247], [3.921, 3.232, 0.494], [8.155, 3.239, 3.364], [9.558, 1.831, 8.191], [1.476, 0.72, 10.3], [0.339, 6.758, 5.885], [9.769, 5.315, 8.842], [0.947, 6.616, 2.879], [8.881, 8.696, 3.395], [4.148, 7.313, 9.382], [4.089, 5.728, 1.865], [0.947, 3.473, 1.407], [6.544, 6.835, 6.963], [5.043, 4.222, 4.946], [3.027, 9.128, 1.968], [4.949, 2.364, 8.253], [1.815, 3.613, 4.827], [0.593, 0.933, 3.47], [1.699, 1.279, 6.793], [2.139, 4.596, 8.23], [10.128, 8.302, 0.415], [4.014, 10.024, 7.045], [7.191, 7.968, 0.924], [5.611, 1.207, 1.543], [6.169, 1.455, 5.227], [6.746, 5.037, 9.466], [5.663, 9.346, 3.772], [8.764, 5.356, 1.444]]}}, "structure_relaxed_by_dft": {"cubic_cell_side_angstrom": 10.406, "positions_angstrom": {"Nb": [[3.697, 6.887, 4.938], [6.978, 9.743, 8.983], [8.951, 9.808, 6.258], [8.721, 1.276, 1.246]], "O": [[2.241, 2.433, 0.402], [2.843, 10.044, 0.367], [3.655, 3.586, 8.84], [8.542, 0.175, 8.174], [1.174, 2.974, 3.082], [7.905, 5.026, 2.903], [4.947, 5.575, 3.593], [7.189, 2.357, 1.758], [1.26, 8.043, 1.627], [5.744, 0.455, 8.112], [1.873, 3.344, 6.73], [0.333, 5.347, 1.77], [5.574, 6.374, 8.48], [4.993, 1.824, 10.19], [1.981, 10.241, 2.952], [9.419, 3.425, 1.641], [5.108, 10.285, 5.487], [10.233, 0.897, 6.643], [4.488, 2.476, 2.084], [3.888, 5.345, 6.026], [6.341, 0.664, 3.462], [4.042, 8.487, 3.68], [10.042, 8.393, 6.681], [2.378, 10.053, 6.316], [6.549, 5.155, 6.015], [9.153, 1.898, 9.94], [7.054, 6.236, 0.683], [9.225, 3.556, 7.636], [3.89, 8.654, 8.243], [8.971, 6.146, 5.796], [3.89, 7.351, 0.947], [0.649, 5.706, 7.429], [10.16, 6.723, 9.863], [2.763, 4.559, 1.471], [9.052, 3.579, 4.923], [8.484, 4.562, 10.105], [6.462, 3.122, 4.236], [1.43, 1.675, 4.965], [6.4, 3.509, 8.687], [0.404, 1.298, 1.391], [5.224, 2.668, 6.387], [3.504, 3.427, 4.383], [7.957, 5.811, 8.078], [2.173, 7.463, 5.742], [5.326, 7.609, 5.775], [2.906, 6.157, 8.911], [8.363, 8.556, 10.04], [0.372, 9.689, 9.915], [1.008, 5.316, 4.669], [1.005, 1.537, 8.63], [6.927, 8.39, 2.729], [9.949, 10.031, 4.445], [7.78, 8.972, 4.896], [4.82, 9.96, 2.011], [5.87, 8.489, 10.035], [3.42, 1.223, 7.78], [9.192, 9.78, 1.854], [7.706, 1.097, 5.946], [10.269, 7.559, 4.067], [5.059, 4.822, 0.473], [9.05, 7.315, 1.853], [9.138, 1.589, 3.205], [7.267, 8.535, 7.449], [0.856, 4.25, 9.498], [7.148, 0.296, 0.371], [2.719, 6.503, 3.181]], "Ti": [[8.324, 4.565, 6.246], [3.928, 3.238, 0.491], [8.169, 3.25, 3.362], [9.58, 1.827, 8.19], [1.475, 0.716, 10.314], [0.345, 6.758, 5.897], [9.774, 5.307, 8.853], [0.937, 6.653, 2.869], [8.894, 8.716, 3.403], [4.159, 7.327, 9.41], [4.09, 5.73, 1.876], [0.954, 3.481, 1.395], [6.54, 6.845, 6.97], [5.043, 4.212, 4.982], [3.036, 9.145, 1.973], [4.969, 2.362, 8.272], [1.791, 3.613, 4.827], [0.601, 0.949, 3.469], [1.718, 1.288, 6.808], [2.144, 4.598, 8.251], [10.127, 8.314, 0.414], [4.018, 10.027, 7.043], [7.17, 7.986, 0.92], [5.627, 1.219, 1.546], [6.192, 1.46, 5.23], [6.761, 5.053, 9.478], [5.675, 9.365, 3.775], [8.794, 5.369, 1.427]]}}, "run_times": ["melt and quench on the learned potential PET-MAD-S 1.6 (with VASP's single points, to correct its pressure), 6 runs (98 to 102 atoms): 7,052 to 11,091 s each on 4 vCPUs (AMD EPYC).", "r²SCAN+rVV10 relaxation in VASP, 6 runs (98 to 102 atoms): 688 to 1,070 s each on 16 vCPUs (AMD EPYC, Intel Xeon).", "r²SCAN response to a field in VASP, 4 runs (98 to 102 atoms): 1,358 to 2,950 s each on 16 vCPUs (AMD EPYC, Intel Xeon).", "r²SCAN+rVV10 force constants in VASP, 4 runs (98 to 102 atoms): 827 to 2,425 s each on 16 vCPUs (AMD EPYC).", "r²SCAN+rVV10 elastic constants in VASP, 6 runs (98 to 102 atoms): 1,612 to 3,841 s each on 16 vCPUs (AMD EPYC, Intel Xeon).", "HSE06 levels in VASP, 4 runs (98 to 102 atoms): 274 to 388 s each on 16 vCPUs (AMD EPYC, Intel Xeon).", "r²SCAN optical spectrum in VASP, 4 runs (98 to 102 atoms): 700 to 956 s each on 16 vCPUs (AMD EPYC, Intel Xeon)."]}